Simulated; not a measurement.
{"formula": "Cr4OF11", "space_group": "P1", "property": "effective masses", "method": {"name": "r²SCAN+U without spin–orbit coupling or phonons, as the bare bands' conductivity masses, averaged over each edge's carriers at 300 K", "program": "The DFT code and BoltzTraP2 26.3.1"}, "notes": ["A carrier's mass is the harmonic mean over directions.", "The distance to the next band is the least at one k-point, among the states within 0.1 eV of the edge.", "The moments are held in their order, which a real crystal may have lost at 300 K. Another order, even of nearly the same energy, can halve or double a heavy mass.", "Values are capped at 50 mₑ. A heavier mass is only rough, and the interpolation's noise can make it far too light.", "These masses can depend strongly on the U, and with the same U two codes differed by a quarter in one of our tests. Real carriers in such a crystal may hop as small polarons, which are left out.", "The remaining notes are on the crystal's structure and ground state.", "In our tests on five chlorides and bromides, the gap in r²SCAN with a U was up to 1.5 eV too narrow. We have tested no fluoride, whose gap may be several eV too narrow.", "r²SCAN+U can choose the wrong magnetic order, or give one to a crystal that really has none."], "caution": "Some of these results are doubtful; see the notes after them.", "values": {"electron_mass_mₑ": "over 50", "electron_masses_by_direction_mₑ": {"along b": "over 50", "at 29° from [10−1]": "over 50", "at 19° from [111]": "over 50"}, "electron_density_of_states_mass_mₑ": 25, "effective_density_of_conduction_states_at_300_K_per_cm3": 3.1e+21, "distance_to_the_next_conduction_band_of_its_spin_eV": 1.67, "hole_mass_mₑ": "over 50", "hole_masses_by_direction_mₑ": {"at 9° from b": 43, "at 3° from [10−1]": "over 50", "at 25° from the normal to the bc plane": "over 50"}, "hole_density_of_states_mass_mₑ": 23, "effective_density_of_valence_states_at_300_K_per_cm3": 2.7e+21, "distance_to_the_next_valence_band_of_its_spin_eV": 0.38}, "structure": {"cell": {"a": 4.826, "b": 4.827, "c": 9.21, "alpha": 92.79, "beta": 97.98, "gamma": 119.28}, "sites": [["Cr", "1a", 0, 0, 0], ["Cr", "1a", 0.2153, 0.5474, 0.7723], ["Cr", "1a", 0.4966, 0.4816, 0.5092], ["Cr", "1a", 0.7699, 0.4027, 0.2493], ["O", "1a", 0.9629, 0.2666, 0.8805], ["F", "1a", 0.0273, 0.6979, 0.1277], ["F", "1a", 0.1396, 0.4463, 0.3752], ["F", "1a", 0.2172, 0.2308, 0.6392], ["F", "1a", 0.2547, 0.9125, 0.8834], ["F", "1a", 0.3833, 0.332, 0.1234], ["F", "1a", 0.4881, 0.8055, 0.6341], ["F", "1a", 0.5001, 0.1519, 0.383], ["F", "1a", 0.6134, 0.6348, 0.8908], ["F", "1a", 0.7479, 0.0544, 0.1294], ["F", "1a", 0.7757, 0.7307, 0.3791], ["F", "1a", 0.8556, 0.5162, 0.6417]], "relaxed_in": "r²SCAN+U (U = 1 eV on Cr)", "starting_structure": "a calculated one from the Alexandria database"}, "ground_state": {"method": "r²SCAN+U", "program": "dft", "energy_above_hull_meV_per_atom": 61, "magnetic_order": "antiferromagnetic"}, "notes_on_the_results": {"notes": ["Electrons: 95 mₑ along b, 3000 at 29° from [10−1] and 5900 at 19° from [111], with a harmonic mean of 270. Their density-of-states mass, with all bands and valleys, is 25.0 mₑ. At the edge's own wavevector, the next band of its spin lies 1.70 eV higher. Among the states within 0.1 eV of the edge, that vertical distance falls to about 1.67 eV.", "Holes: 42.6 mₑ at 9° from b, 170 at 3° from [10−1] and 1100 at 25° from the normal to the bc plane, with a harmonic mean of 99. Their density-of-states mass, with all bands and valleys, is 22.6 mₑ. At the edge's own wavevector, the next band of its spin lies 0.45 eV lower. Among the states within 0.1 eV of the edge, that vertical distance falls to about 0.38 eV.", "The gap of these bands, 1.07 eV, is well under HSE06's, 2.72, but HSE06 can overstate the gaps of such compounds, so either may be the nearer.", "The magnetic cell is twice as large as the crystal's primitive cell. That folds the bands, so the next band can be the same one, brought from another wavevector.", "The remaining notes are on the crystal's structure and ground state.", "Another structure of this formula, one from the Materials Project in space group C2, lies 35 meV per atom below the crystal."], "on_the_method": {"known_error": "We have no test on magnets or on bands as narrow as its electrons' and holes', whose masses depend strongly on the functional and the U, and whose real carriers often hop as small polarons."}}, "run_times": {"this_property": ["r²SCAN+U single point with band energies, 5 runs (32 atoms, 120 k-points, spin-polarised): from 56 s (bands at 40 k-points) to 3.1 min (bands at 320 k-points) on 16 vCPUs, summing to 9.0 min.", "BoltzTraP2, band interpolation and Boltzmann transport (32 atoms, 8 bands, 82 irreducible k-points): 4 s on 4 vCPUs (Intel Xeon).", "Together these used 2.4 vCPU-hours."]}}